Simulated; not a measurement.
{"formula": "Ag4In", "space_group": "I4/m", "property": "relaxed structure and formation energy", "method": {"name": "r²SCAN", "program": "dft", "known_error": "On alloys and other crystals with few anions or none in our tests, it missed measured formation enthalpies by 0.05 eV per atom and volumes by 1.5% on average. Its competing phases and elements may have used one too. Put on one zero, their energies agreed within 0.13 meV per atom in nine of ten, but about one magnetic run in fifty ended in another state."}, "notes": ["A learned potential took the relaxation's first steps, and DFT finished it. No distortion of lower symmetry was looked for, except any that an order of spins or orbitals brings, so the crystal may be unstable against one.", "The hull is built from a list of measured and predicted phases of these elements, in the same method. Most of those were relaxed by a learned potential and then loosely by DFT, which in a few left the potential's cell as it was.", "In our tests the cohesive energies of 22 transition metals missed by 0.4 eV per atom on average, and a compound carries its elements' errors in proportion.", "The states at the Fermi level are averaged over about 0.1 eV.", "The formation energy is relative to fcc Ag and tetragonal In."], "structure": {"cell": {"a": 6.597, "c": 4.168}, "sites": [["Ag", "8h", 0.1969, 0.3988, 0], ["In", "2a", 0, 0, 0]], "relaxed_in": "r²SCAN", "before_relaxation": {"source": "a calculated one from the Alexandria database", "space_group": "I4/m", "cell": {"a": 6.633, "c": 4.269}, "sites": [["Ag", "8h", 0.1973, 0.3983, 0], ["In", "2a", 0, 0, 0]]}}, "values": {"formation_energy_eV_per_atom": -0.044, "energy_above_hull_meV_per_atom": 2, "cohesive_energy_eV_per_atom": 2.82, "band_gap_eV": 0.0, "states_at_fermi_level_per_eV_per_atom": 0.27, "unenhanced_sommerfeld_coefficient_mJ_per_K2_per_mol_of_atoms": 0.63, "density_g_per_cm3": 10.0, "volume_Å3_per_atom": 18.14, "magnetic_order": "none", "dimensions_of_bonding": 3, "is_polar": false, "nearest_neighbours_Å": {"Ag–Ag": 2.92, "Ag–In": 2.93}, "neighbours": {"Ag": "9 Ag at 2.92 to 2.98 Å and 3 In (1 at 2.93 and 2 at 2.96 Å) [cuboctahedron]", "In": "12 Ag (4 at 2.93 and 8 at 2.96 Å) [cuboctahedron]"}, "lowest_mixture_of_other_formulas": [{"formula": "Ag5In", "space_group": "C2/m", "share_of_atoms": 0.6, "formation_energy_eV_per_atom": -0.04, "structure_is_from": "Alexandria"}, {"formula": "Ag3In", "space_group": "Pmmn", "share_of_atoms": 0.4, "formation_energy_eV_per_atom": -0.054, "structure_is_by_analogy": true}], "energy_above_that_mixture_meV_per_atom": 2}, "notes_on_the_results": {"notes": ["Learned potentials relaxed some other structures of this formula and put them higher, and DFT didn't calculate them. The nearest is in space group R-3m, and is estimated to lie about 75 meV per atom higher.", "The relaxed crystal is itself among the listed phases, one from Alexandria.", "No lower state came from starting with parallel spins."]}, "run_times": {"relaxation_and_ground_state": ["The learned potential PET-MAD, first guess at the structure, which DFT may not use (5 atoms): 14 s on 4 vCPUs (AMD EPYC).", "r²SCAN single point, 5 runs (5 atoms): from 4 s (96 k-points, spin-polarised) to 12 s (1,215 k-points) on 4 vCPUs (AMD EPYC), summing to 35 s.", "r²SCAN relaxation (5 atoms, 384 k-points, 8 steps): 10 s on 4 vCPUs (AMD EPYC).", "r²SCAN relaxation (5 atoms, 1,215 k-points, 6 steps): 10 s on 16 vCPUs (AMD EPYC).", "r²SCAN single point with band energies (5 atoms, 500 k-points, bands at 366 k-points): 15 s on 4 vCPUs (AMD EPYC).", "Together these used 7.6 vCPU-minutes."]}}